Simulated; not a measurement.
{"formula": "Ca3Ni2O7", "space_group": "Cmc2_1", "property": "plasma frequency and Fermi velocity", "method": {"name": "r²SCAN+U (U = 2.4 eV on Ni)", "program": "The DFT code and BoltzTraP2 26.3.1", "known_error": "In our tests on 28 metals, its plasma frequencies missed the measured ones by 13% in the median and were mostly too high, most of all in the magnets Fe and FeSn, at 1.7 and 2.6 times the measured."}, "notes": ["BoltzTraP2 interpolated the bands from 2531 irreducible k-points. The sums over the Fermi surface are at 300 K, without spin–orbit coupling. The plasma frequency is Drude's, unscreened. All electrons are taken to have one mean free path λ, which isn't calculated. Correlations that make electrons heavier are left out.", "These figures depend on the U, and this method can leave a real Mott insulator metallic.", "These are the figures of the magnetic order that is given, and can change much with that order.", "The remaining notes are on the crystal's structure and ground state.", "r²SCAN+U can choose the wrong magnetic order, or give one to a crystal that really has none."], "caution": "Some of these results are doubtful; see the notes after them.", "values": {"plasma_frequency_eV": 0.54, "rms_fermi_velocity_1e5_m_per_s": 0.99, "resistivity_times_mean_free_path_1e-16_ohm_m2": 219, "lowest_plasma_frequency_eV": 0.16, "highest_plasma_frequency_eV": 0.67, "resistivity_times_mean_free_path_along_best_axis_1e-16_ohm_m2": 153, "resistivity_times_mean_free_path_along_worst_axis_1e-16_ohm_m2": null, "spin_polarisation_of_current_percent": 100}, "structure": {"cell": {"a": 19.141, "b": 5.238, "c": 5.245}, "sites": [["Ca", "4a", 0, 0.2416, 0], ["Ca", "8b", 0.1855, 0.2438, 0.0815], ["Ni", "8b", 0.0975, 0.2494, 0.5448], ["O", "4a", 0, 0.3225, 0.5506], ["O", "8b", 0.0833, 0.0399, 0.2548], ["O", "8b", 0.1112, 0.4628, 0.8301], ["O", "8b", 0.1953, 0.206, 0.5437]], "relaxed_in": "r²SCAN+U (U = 2.4 eV on Ni)", "starting_structure": "a calculated one from the Materials Project"}, "ground_state": {"method": "r²SCAN+U", "program": "dft", "energy_above_hull_meV_per_atom": 76, "magnetic_order": "ferrimagnetic", "kind_of_order_is_decided_in_this_method": false}, "notes_on_the_results": {"notes": ["The plasma frequency is 0.67 eV along c, 0.65 along b and 0.16 along a, with a root mean square of 0.54.", "The resistivity times λ is 153 × 10⁻¹⁶ Ω m² along b, 156 along c and 1300 along a, with a harmonic mean of 219. A product of over 999 isn't given as a value, since it is only rough, and the k-mesh's noise can make it far too low.", "The mean plasma frequency is 0.54 eV for the spin of the positive moments and 0.00 eV for the spin of the negative moments, which add in squares. In these sums the two spins have 0.13 and 0.00 states per eV and atom. With one relaxation time, the current's spin polarisation is 100%, in favour of the spin of the positive moments.", "A plasma frequency under 0.2 eV may be mostly the k-mesh's noise.", "In this method it has few carriers, whose number rests on a slight overlap of the bands, so these figures are only rough.", "The remaining notes are on the crystal's structure and ground state.", "The magnetic order is undecided, since the lowest states are too close to rank with confidence.", "The crystal comes out as a metal with its U, which suits insulators: a U favours moments, and an order of charges or orbitals that would open a gap can be missed."]}, "run_times": {"this_property": ["r²SCAN+U single point with band energies, 17 runs (24 atoms, 336 k-points, spin-polarised): from 74 s (bands at 56 k-points) to 2.6 min (bands at 364 k-points) on 16 vCPUs, summing to 35 min.", "BoltzTraP2, band interpolation and Boltzmann transport, 5 runs (24 atoms, 17 bands): from 4 s (56 irreducible k-points) to 51 s (2,531 irreducible k-points) on 4 vCPUs (AMD EPYC), summing to 75 s.", "Together these used 9.5 vCPU-hours."]}}